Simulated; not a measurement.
{"property": "migration barrier of a dopant or an impurity", "host": "MoS2", "host_structure": "bulk 2H", "guest": "W", "defect": "interstitial W", "charge": 0, "unpaired_electrons": 2, "choice_of_charge": "A rough first look in r²SCAN tried the charges +4, +3, +2, +1 and 0, and set aside +4, for which it had no lowest form that held its carriers. This one was taken as the lowest of the rest over part of the gap. It needn't be the stable one at a given Fermi level.", "definition": "The highest point of the lowest path that was found on which the guest can travel without end in at least one direction, counted from the defect's lowest form (a form is a relaxed local minimum), at a fixed charge and spin. As for diffusion in equilibrium, the path needn't pass through that form, though a guest that starts there has to get out of it first. The guest may take a host atom's site while that atom stays beside it (within 3.3 Å for the lowest form, unless the path has a lower one, and about 4.7 Å on the way, or 0.3 Å more in the larger cell). It leaves out the energy to form the defect, and any trapping at others.", "method": "Plane-wave PAW DFT in our DFT code, on the host's measured lattice (Physical Review B 65, 092105, 2002), with the supercell fixed and all atoms free, but for one far atom in each layer, whose two coordinates along the layer were fixed to keep the layers in register. Forms were relaxed from many starts and joined by climbing-image elastic bands, in r²SCAN at 420 eV, in 72 sites with one mean-value k-point. The search then went on from its low forms and hops in 192 sites with one mean-value k-point. In all it took 454 relaxations and 379 bands in r²SCAN. r²SCAN's barrier is from single points on the deciding structures, at 520 eV with 2×2×2 k-points. HSE06's adds to each of those the change from r²SCAN to HSE06 in the 72-site cell, where both relaxed the forms and the bands. HSE06 had no search of its own. The number of unpaired electrons was held, and a path on which it changes could be lower. There is no zero-point, thermal, spin–orbit or added dispersion term.", "known_errors": "Against measured barriers of interstitials, r²SCAN missed 13 in covalent semiconductors, mostly silicon, by 0.11 eV on average (at worst 0.75 too low); 5 of H, Li and He in TiO₂, SnO₂ and In₂O₃ by 0.42 eV on average (at worst 1.15 too low); and 10 loosely measured ones, most in nitrides, by 0.43 eV on average (at worst 1.15 too low). HSE06 did about as well. None was of a halogen or in HfO₂, ZrO₂ or Al₂O₃, and a measured barrier can include trapping or be along a harder direction. The search can miss a lower form or path. A second one, with other random starts and twice the effort, moved 3 of 97 barriers by over 0.1 eV. VASP, on the same structures, came within 0.02 eV of 18 r²SCAN barriers of closed-shell defects in hosts with a gap, on average, and 0.11 at worst.", "doubts": ["Some of these results are doubtful; see the notes after them."], "migration_barrier_eV": {"r2SCAN": 1.12, "HSE06": null}, "r2SCAN_barrier_is_for_travel": "within the (0 0 1) plane", "why_null": {"HSE06": "In HSE06, at the saddle, an unpaired electron sits on a host atom away from the defect, so the defect doesn't hold this charge there."}, "directions": {"about": "These are r²SCAN's as relaxed, and those by extent count from form A. Directions and planes are in the conventional cell, and stand for their equivalents, which together may span more dimensions than one path does. All but the lowest had a lighter search, and so are upper bounds.", "r2SCAN_barriers_by_extent_of_travel_eV": {"within the (0 0 1) plane": 1.14}, "if_it_never_rests_on_a_host_site": {"r2SCAN_barrier_eV": 0.34, "from_a_form_whose_r2SCAN_energy_is_eV": 0.8, "which_is": "W between the sites. Nearest to the guest are 4 S at 2.23 to 2.24 Å."}}, "path": {"about": "Structures and energies here are r²SCAN's as relaxed, before the final single points, and energies count from form A. A letter stands for all of a form's copies by symmetry, and a hop may be taken either way. Up to five of the lowest forms are listed, with those on the path. Other atoms than those named may lie well off their sites.", "forms": {"A": {"r2SCAN_energy_eV": 0.0, "is": "W on a site of Mo, with a displaced Mo atom 2.9 Å from it. Nearest to the guest are 6 S at 2.37 to 2.47 Å and 1 Mo at 2.93 Å."}, "B": {"r2SCAN_energy_eV": 0.8, "is": "W between the sites. Nearest to the guest are 4 S at 2.23 to 2.24 Å."}, "C": {"r2SCAN_energy_eV": 0.95, "is": "W between the sites. Nearest to the guest are 4 S at 2.21 to 2.28 Å."}, "D": {"r2SCAN_energy_eV": 0.97, "is": "W 0.3 Å from a site of Mo, with a displaced Mo atom 2.4 Å from it. Nearest to the guest are 4 S at 2.34 to 2.38 Å and 1 Mo at 2.43 Å."}, "E": {"r2SCAN_energy_eV": 0.99, "is": "W between the sites. Nearest to the guest are 6 S at 2.39 to 2.43 Å."}, "F": {"r2SCAN_energy_eV": 1.04, "is": "W between the sites. Nearest to the guest are 3 S at 2.23 to 2.27 Å and 3 S at 2.57 to 2.75 Å."}}, "hops": [{"hop": 1, "between": ["B", "C"], "largest_moves": "S by 0.4 Å", "r2SCAN_energies_along_it_eV": [0.8, 0.81, 0.91, 0.94, 0.95]}, {"hop": 2, "between": ["F", "C"], "largest_moves": "W by 1.3 Å", "r2SCAN_energies_along_it_eV": [1.05, 1.14, 1.0, 0.96, 0.97], "is_the_highest": true, "its_moments_or_occupations_change_on_the_way": true}, {"hop": 3, "between": ["E", "F"], "largest_moves": "W by 0.5 Å", "r2SCAN_energies_along_it_eV": [0.99, 1.01, 1.06, 1.05, 1.04]}], "a_sequence_of_hops_that_repeats": [1, 2, 3, 3, 2, 1], "at_the_highest_saddle": "Nearest to the guest are 3 S at 2.19 to 2.29 Å."}, "other_spins_with_energies_over_this_lowest_form": [{"unpaired_electrons": 4, "lowest_form_eV": {"r2SCAN": 0.09}, "top_of_its_path_eV": {"r2SCAN": 1.52}}, {"unpaired_electrons": 0, "is_a_closed_shell": true, "lowest_form_eV": {"r2SCAN": 0.08}, "top_of_its_path_eV": {"r2SCAN": 1.11}}], "r2SCAN_as_relaxed_by_sites_in_the_supercell_eV": {"72": 1.06, "192": 1.14, "72, for the larger cell's form and saddle": 1.02}, "structures": {"about": "The cells are the host's measured ones. The atoms are those within 4.5 Å of the guest, in Å from it, as r²SCAN relaxed them. The saddle needn't lie beside the lowest form.", "space_group": "P6_3/mmc (194)", "conventional_cell_ang": [[3.169, 0.0, 0.0], [-1.585, 2.744, 0.0], [0.0, 0.0, 12.324]], "supercell_ang": [[12.676, 0.0, 0.0], [-6.338, 10.978, 0.0], [0.0, 0.0, 24.648]], "lowest_form": ["W 0.00 0.00 0.00", "S 0.00 -1.87 1.46", "S 1.62 0.94 1.46", "S -1.62 0.94 1.46", "S 1.59 0.92 -1.63", "S 0.00 -1.84 -1.64", "S -1.60 0.92 -1.64", "Mo 0.00 0.00 -2.93", "Mo 3.19 0.00 -0.12", "Mo 1.60 -2.76 -0.12", "Mo 1.59 2.77 -0.12", "Mo -1.59 2.77 -0.12", "Mo -1.60 -2.76 -0.12", "Mo -3.20 0.00 -0.12", "S 3.19 -1.84 1.42", "S -3.19 -1.84 1.42", "S 0.00 3.69 1.43", "S 3.16 -1.82 -1.69", "S 0.00 3.64 -1.69", "S -3.16 -1.82 -1.69", "S 0.00 0.00 4.40"], "highest_saddle": ["W 0.00 0.00 0.00", "S 0.95 -1.78 0.85", "S -0.96 1.67 1.15", "S 0.81 0.63 -2.04", "S -2.32 -1.17 1.03", "Mo 0.67 0.65 2.68", "S 2.26 1.45 1.07", "S -0.78 -2.09 -1.99", "S -2.33 0.62 -2.00", "Mo -0.76 -2.20 2.59", "Mo -2.42 0.65 2.69", "S 2.40 -2.13 -2.02", "Mo 0.82 -1.23 -3.58", "S -0.78 3.36 -2.01", "Mo -0.79 1.56 -3.61", "Mo 2.44 -2.20 2.67", "S -0.80 -4.06 1.09", "S 3.99 -1.26 1.09", "S 0.79 -1.23 4.13", "S -4.00 1.54 1.12", "Mo -2.36 -1.21 -3.56", "Mo -0.80 3.42 2.73", "S 0.77 4.28 1.12", "S 3.98 0.61 -1.99"]}, "notes_on_the_results": {"doubts": ["r²SCAN's barrier changed by +0.12 eV from the smaller supercell to the larger, so it may not be converged in the cell's size. The larger has twice as many layers but is only 15% wider, so the guest is hardly more dilute along them.", "In r²SCAN a form with the displaced host atom further from the guest, or the host further rearranged, lies up to 0.1 eV below the lowest compact form. It isn't the zero here, so the barrier may be too low by that much, or the defect may break up before it travels."]}, "warnings_in_any_run_including_those_set_aside": {"cutoff_below_recommended": "The cutoff of 420 eV is below the recommended 500 eV.", "changed_orbitals": "An atom's p, d or f electrons moved to other orbitals or atoms between two SCF runs.", "lost_moment": "An atom or the cell lost its initial magnetic moment.", "changed_spin": "The magnetic moment of an atom or the cell changed by 0.4 Bohr magnetons between two SCF runs.", "neb_electronic_states": "The barrier may be based on energies from two different electronic states.", "neb_end_point": "The last end point has a residual force of 0.0646 eV/Å, so the barrier from this end point is underestimated.", "barrier_in_doubt": "The path is highest at an end point, so it has no barrier, to the accuracy of force_tolerance.", "gap_may_close": "The band gap may be spurious or overestimated because this calculation uses exact exchange with too few k-points."}, "run_times": ["a first look at one charge, with several r²SCAN relaxations side by side, in our DFT code (73 atoms): 570 s on 16 vCPUs (AMD EPYC).", "a stretch of the search, which is many r²SCAN relaxations and elastic bands, in our DFT code, 23 runs (73 to 193 atoms): 2,454 to 7,016 s each on 16 vCPUs (AMD EPYC).", "r²SCAN single point, in our DFT code, 12 runs (73 atoms): 12 to 37 s each on 16 vCPUs (AMD EPYC).", "a stretch of the search, which is many r²SCAN relaxations and elastic bands, in our DFT code, 6 runs (193 atoms): 1,158 to 8,267 s each on 32 vCPUs (AMD EPYC).", "r²SCAN single point, at the higher cutoff and on the finer mesh, in our DFT code, 12 runs (193 atoms): 195 to 779 s each on 16 vCPUs (AMD EPYC).", "relaxations in r²SCAN and then in HSE06, in our DFT code, 3 runs (73 atoms): 102 to 323 s each on 16 vCPUs (AMD EPYC).", "elastic bands in r²SCAN and then in HSE06, with their ends' relaxations, in our DFT code, 9 runs (73 atoms): 344 to 4,056 s each on 16 vCPUs (AMD EPYC).", "HSE06 single point, in our DFT code, 3 runs (73 atoms): 61 to 184 s each on 16 vCPUs (AMD EPYC).", "r²SCAN single points that test a closed shell against spin-polarised states, in our DFT code (193 atoms): 1,101 s on 16 vCPUs (AMD EPYC).", "r²SCAN and HSE06 single points that test a closed shell against spin-polarised states, in our DFT code, 2 runs (73 atoms): 779 to 1,028 s each on 16 vCPUs (AMD EPYC)."]}